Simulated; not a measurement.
{"formula": "Sr4Zn3Sb8", "space_group": "I-42m", "property": "plasma frequency and Fermi velocity", "method": {"name": "r²SCAN+rVV10", "program": "The DFT code and BoltzTraP2 26.3.1", "known_error": "In our tests on 28 metals, its plasma frequencies missed the measured ones by 13% in the median and were mostly too high, most of all in the magnets Fe and FeSn, at 1.7 and 2.6 times the measured."}, "notes": ["BoltzTraP2 interpolated the bands from 6022 irreducible k-points. The sums over the Fermi surface are at 300 K, without spin–orbit coupling. The plasma frequency is Drude's, unscreened. All electrons are taken to have one mean free path λ, which isn't calculated. Correlations that make electrons heavier are left out."], "structure": {"cell": {"a": 6.158, "c": 22.743}, "sites": [["Sr", "8i", 0.2463, 0.2463, 0.127], ["Zn", "2a", 0, 0, 0], ["Zn", "4c", 0, 0.5, 0], ["Sb", "4d", 0, 0.5, 0.25], ["Sb", "4e", 0, 0, 0.2512], ["Sb", "8i", 0.2455, 0.2455, 0.4305]], "relaxed_in": "r²SCAN+rVV10", "starting_structure": "a calculated one, made by putting other elements into a structure from the Materials Project or the Crystallography Open Database and relaxing it with the learned potential PET-OMat"}, "values": {"plasma_frequency_eV": 4.21, "rms_fermi_velocity_1e5_m_per_s": 6.21, "resistivity_times_mean_free_path_1e-16_ohm_m2": 22.3, "lowest_plasma_frequency_eV": 0.9, "highest_plasma_frequency_eV": 5.12, "resistivity_times_mean_free_path_along_best_axis_1e-16_ohm_m2": 15.5, "resistivity_times_mean_free_path_along_worst_axis_1e-16_ohm_m2": 170}, "ground_state": {"method": "r²SCAN+rVV10", "program": "dft", "energy_above_hull_meV_per_atom": 43, "magnetic_order": "none"}, "notes_on_the_results": {"notes": ["The plasma frequency is 5.12 eV in the ab plane and 0.90 along c, with a root mean square of 4.21. On their own k-mesh, these sums have 0.51 states per eV and atom at the Fermi level.", "The resistivity times λ is 15.5 × 10⁻¹⁶ Ω m² in the ab plane and 170 along c, with a harmonic mean of 22.3."]}, "run_times": {"this_property": ["r²SCAN+rVV10 single point with band energies, 17 runs (15 atoms, 100 k-points): from 17 s (bands at 30 k-points) to 3.8 min (bands at 1,505 k-points) on 16 vCPUs (AMD EPYC), summing to 34 min.", "BoltzTraP2, band interpolation and Boltzmann transport, 6 runs (15 atoms): from 4 s (5 bands, 30 irreducible k-points) to 59 s (9 bands, 2,360 irreducible k-points) on 4 vCPUs (AMD EPYC), summing to 1.7 min.", "BoltzTraP2, band interpolation and Boltzmann transport (15 atoms, 9 bands, 6,022 irreducible k-points): 3.0 min on 32 vCPUs (AMD EPYC).", "Together these used 11 vCPU-hours."]}}